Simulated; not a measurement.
{"formula": "SrAu3Sn3", "space_group": "Pmmn", "property": "electric field gradients and quadrupole couplings", "method": {"name": "r²SCAN", "program": "dft", "known_error": "These runs use's own PAW data, which differ from the ground state's."}, "notes": ["The gradients are for atoms at rest. Vzz is the tensor's principal value of largest size. A coupling is the size of eQVzz/h, for the isotope's tabulated quadrupole moment Q (Stone, IAEA, INDC(NDS)-0833, 2021). A site's number counts its element's sites in the structure's order.", "Spin–orbit coupling is left out, which can move the gradients at and beside Au and Sn. In our tests it moved some heavy elements' by next to nothing, and Bi's in Bi₂Se₃ by over half."], "caution": "Some of these results are doubtful; see the notes after them.", "values": {"sites": {"Sr": {"Vzz_1e21_V_per_m2": 1.78, "asymmetry": 0.94, "isotope": "87Sr", "quadrupole_coupling_size_MHz": 13.1, "highest_NQR_line_MHz": 2.02}, "Au1": {"Vzz_1e21_V_per_m2": 3.59, "asymmetry": 0.69, "Vzz_axis": "along c (towards a neighbouring Sn)", "isotope": "197Au", "quadrupole_coupling_size_MHz": 47.5, "highest_NQR_line_MHz": 25.6}, "Au2": {"Vzz_1e21_V_per_m2": 11.7, "asymmetry": 0.07, "Vzz_axis": "at 75° to its shortest bond (to Sn)", "isotope": "197Au", "quadrupole_coupling_size_MHz": 155, "highest_NQR_line_MHz": 77.7}, "Sn1": {"Vzz_1e21_V_per_m2": 4.15, "asymmetry": 0.91}, "Sn2": {"Vzz_1e21_V_per_m2": -5.11, "asymmetry": 0.01}}}, "structure": {"origin_choice": 2, "cell": {"a": 4.725, "b": 7.505, "c": 9.514}, "sites": [["Sr", "2a", 0.25, 0.25, 0.2177], ["Au", "2b", 0.25, 0.75, 0.4205], ["Au", "4e", 0.25, 0.0314, 0.9127], ["Sn", "2b", 0.25, 0.75, 0.1133], ["Sn", "4e", 0.25, 0.0412, 0.6205]], "relaxed_in": "r²SCAN", "starting_structure": "a calculated one from the Open Quantum Materials Database"}, "ground_state": {"method": "r²SCAN", "program": "dft", "energy_above_hull_meV_per_atom": 26, "magnetic_order": "none"}, "notes_on_the_results": {"notes": ["At Au1, a coarser mesh of k-points changes the gradient by 13%.", "By Löwdin's projections in the DFT code, Au1's d orbitals hold 9.60 electrons, and dxy + dx²−y² − (dxz + dyz)/2 − dz² is −0.04, with z along the axis of Vzz; Au2's d orbitals hold 9.67 electrons, and dxy + dx²−y² − (dxz + dyz)/2 − dz² is −0.02, with z along the axis of Vzz. These counts move charge from anions to cations, so they compare only between sites with like neighbours, and to about 0.03 electron. A positive imbalance makes Vzz more positive, but uneven p orbitals, which aren't counted, often outweigh it.", "The gradient at Au1 and Au2 is less sure than the known error says. Those of linear gold(I) were 11 to 38% too small, and those of square-planar gold(III) up to 1.9 mm/s off, most of all where the measured one is near zero.", "At Sr, Sn1 and Sn2, a coarser mesh of k-points may change the gradient by up to a quarter, or by 0.04 × 10²¹ V/m² where it is small.", "Where the asymmetry is near 1, Vzz's sign and axis say little."]}, "run_times": {"this_property": ["r²SCAN single point with electric field gradients (14 atoms, 588 k-points): 4.2 min on 4 vCPUs (Intel Xeon).", "r²SCAN single point with electric field gradients on a coarser k-mesh as a check (14 atoms, 280 k-points): 75 s on 4 vCPUs (Intel Xeon).", "r²SCAN single point (14 atoms, 280 k-points): 20 s on 16 vCPUs (AMD EPYC).", "Together these used 27 vCPU-minutes."]}}